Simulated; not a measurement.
{"formula": "BaPr2ZnO5", "space_group": "I4/mcm", "property": "refractive index and optical absorption", "method": {"name": "r²SCAN by independent particles, moved to HSE06's gap, without excitons, local fields, phonons or spin–orbit coupling", "program": "our DFT code"}, "notes": ["The 4f electrons of Pr are held in the core, so every transition from or to them is missing, and the real crystal can absorb light below these onsets.", "Coordinates of k are in the reciprocal axes of the conventional cell.", "The remaining notes are on the crystal's structure and ground state.", "Pr is calculated as trivalent, with its 4f electrons held in the core, so their moment and levels are left out. Its PAW file is pslibrary's, regenerated with an added f projector that was set by agreement with VASP.", "Pr's filled 4f level can really lie above the anions' bands, and narrow the gap greatly.", "The gap in r²SCAN is usually too narrow, unless a real 4f level lies inside it."], "structure": {"cell": {"a": 6.831, "c": 11.589}, "sites": [["Ba", "4a", 0, 0, 0.25], ["Pr", "8h", 0.1724, 0.6724, 0], ["Zn", "4b", 0, 0.5, 0.25], ["O", "4c", 0, 0, 0], ["O", "16l", 0.144, 0.644, 0.3677]], "relaxed_in": "r²SCAN", "starting_structure": "a calculated one from the Open Quantum Materials Database"}, "values": {"refractive_index_at_long_wavelengths": 2.04, "electronic_permittivity": 4.15, "refractive_index_at_589_nm": 2.08, "refractive_index_at_589_nm_by_polarisation": {"across c": 2.08, "along c": 2.06}, "birefringence_at_long_wavelengths": 0.018, "birefringence_at_589_nm": 0.02, "abbe_number": 37, "onset_of_direct_absorption_at_1_per_μm_eV": 5.28, "onset_above_band_gap_eV": 0.8, "onset_of_direct_absorption_at_10_per_μm_eV": 5.67, "direct_absorption_at_589_nm_per_μm": 0, "efficiency_of_an_ideal_solar_cell_0.5_μm_thick_by_direct_absorption_percent": 0.0}, "ground_state": {"method": "r²SCAN", "program": "our DFT code", "energy_above_hull_meV_per_atom": 0, "magnetic_order_without_4f_moments": "none"}, "notes_on_the_results": {"notes": ["Every transition is moved up by 1.00 eV, which makes the least direct gap 4.71 eV, as in HSE06. The band gap in HSE06 is 4.48 eV, and without phonons nothing is absorbed between the two.", "The transition across r²SCAN's least direct gap, at the zone-boundary point k = (0, 0, 1), is forbidden or nearly so: its Kane energy 2|p|²/m is under 0.01 eV. The first transition at that point whose mean Kane energy is 1 eV or more lies 1.00 eV higher.", "Direct absorption that is under 1 per μm, but can still matter in a thick piece, begins at the least direct gap of 4.71 eV.", "Some polarisation reaches 1 per μm at 5.26 eV, and at 5.42 eV all of them do, a spread of 0.16 eV. By axis, it is first reached at 5.26 eV across c and 5.42 eV along c.", "Up to 12 eV, the mean ε₂, smoothed, has peaks of 6.6 at 8.0 eV and 6.2 at 8.5 eV.", "The onsets share the error of HSE06's gap. In our tests on crystals other than halides to which it gave 4 to 6 eV, HSE06 missed 14 measured band gaps by 0.4 eV on average, nearly always too narrow, and 28 edges of absorption by as much, either way."], "on_the_method": {"known_error": "We have no test with 4f electrons held in the core, and in our tests on 54 other crystals with direct gaps over 1.2 eV, it missed the refractive index measured below the gap by 3% on average."}}, "run_times": {"this_property": ["Our DFT code, HSE06 single point with band energies (18 atoms, 3×3×3 k-mesh, bands at 5 k-points): 1.9 min on 16 vCPUs (AMD EPYC).", "Our DFT code, r²SCAN single point with independent-particle optics, 2 runs (18 atoms, 75 k-points): 16 s (1 k-point for the optics, 63 empty bands) and 3.6 min (87 empty bands) on 4 vCPUs (AMD EPYC).", "Together these used 45 vCPU-minutes."]}}